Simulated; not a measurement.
{"series": "the step X• + H₂ → X–H + H (X is the site's own atom), at the dangling bonds in a stack of Al₂SiO₅ on GaN(0001)", "what_changes": "the site", "about": "These values are gathered from the members' own records, and the series may have further members that aren't given here. A pair of members is compared in the methods that have both. The methods disagree on it if two put it in opposite orders, each by more than any stated margin, and it's otherwise too close to tell if one is within that margin. Signs are counted likewise. A percentage is null where the mean size is within the margin. Agreement between methods doesn't show that they're right.", "quantities": [{"quantity": "the barrier from the start, in eV", "methods_and_checks": ["Plane-wave PAW DFT, with waves that fade out about a cutoff of 510 eV and end at 561, the one k-point (¼, ¼, ¼) and 0.01 eV of Gaussian smearing. A learned potential proposed each route, and r²SCAN and HSE06 each relaxed its ends and its elastic band, unless a member's note says otherwise. The other hybrids are single points on HSE06's path, and the other functionals on r²SCAN's. Each member has its own lowest route, so the partner atoms can differ, as well as what the series changes. A route has a start and an end. Each is this route's own local minimum, with the reactants or the products side by side, and their lowest form can lie well under it. A site alone was relaxed once from the clean stack's structure, with no search for lower forms. Against 10 measured activation energies of H₂'s reaction with dangling bonds and of the H's loss, with zero-point terms, HSE06 was 0.35 eV off on average (16% of their size). That missed our marks, but beat predicting no change between like cases. The others' mean misses were: HISS 0.36 eV (17%), r²SCAN 0.39 eV (18%). At the Si and Ge of a channel, its barriers counted from H₂ in the gas were on average 0.33 eV too low (21%), and its energies to free an H atom 0.48 eV too high (18%). Some of the measured barriers count from H₂ dissolved in the oxide, which could move that first error by 0.1 eV (6%) either way. Those are all in Si, SiGe, SiC or SiO₂, and no other material's, passivant's or step's energy was checked."], "members": [{"member": "a dangling bond on Ga, backed by three N, at H165, 0.9 Å into the GaN from interface 1, the Ga face, (0001), of GaN under Al₂SiO₅", "note": "In HSE06 and r²SCAN the end reacted as it relaxed, so it was relaxed again with H276–H277 held apart, at about a learned potential's distance. It is no minimum, and energies that count from it depend on that distance.", "HSE06": 0.6, "HISS": 0.61, "LC-ωPBE": 0.51, "r²SCAN": 0.61, "r²SCAN+rVV10": 0.6, "RPBE": 0.67}, {"member": "a dangling bond on N, backed by three Ga, at H166, 1.0 Å into the GaN from interface 2, the N face, (000-1), of GaN under Al₂SiO₅", "HSE06": 0.24, "HISS": 0.34, "LC-ωPBE": 0.33, "r²SCAN": 0.22, "r²SCAN+rVV10": 0.21, "RPBE": 0.22}, {"member": "a dangling bond on N, backed by three Ga, at H168, 1.1 Å into the GaN from interface 2, the N face, (000-1), of GaN under Al₂SiO₅", "note": "In HSE06 and r²SCAN the start reacted as it relaxed, so it was relaxed again with N15–H276 held apart, at about a learned potential's distance. It is no minimum, and energies that count from it depend on that distance. In HSE06 the H that is given off ends bonded to O213 and Al253, and not as a free atom. In HSE06 and r²SCAN the program warned that the band's barrier is doubtful. In HSE06 and r²SCAN no point of the path is higher than its start, which stands for the top. In r²SCAN the H that is given off ends bonded to Al253, and not as a free atom. The two paths differ in whether Al174–O211, O250–Al253, O213–H277 and Al231–O256 change, so some of the functionals' spread may come from that.", "HSE06": 0.0, "HISS": 0.0, "LC-ωPBE": 0.0, "r²SCAN": 0.0, "r²SCAN+rVV10": 0.0, "RPBE": 0.0}], "agreement": {"margin": 0.05, "all methods": {"on_each_member's_sign": {"agree": 2, "disagree": 0, "too_close_to_tell": 1}, "on_each_pair's_order": {"agree": 3, "disagree": 0}}, "HISS against HSE06": {"on_each_member's_sign": {"agree": 2, "disagree": 0, "too_close_to_tell": 1}, "on_each_pair's_order": {"agree": 3, "disagree": 0}, "mean_difference": 0.0367, "mean_absolute_difference_as_percent_of_the_mean_size": 13.1, "mean_absolute_difference_in_changes_between_members_as_percent_of_their_mean_size": 16.7}, "LC-ωPBE against HSE06": {"on_each_member's_sign": {"agree": 2, "disagree": 0, "too_close_to_tell": 1}, "on_each_pair's_order": {"agree": 3, "disagree": 0}, "mean_difference": 0.0, "mean_absolute_difference_as_percent_of_the_mean_size": 21.4, "mean_absolute_difference_in_changes_between_members_as_percent_of_their_mean_size": 30.0}, "r²SCAN against HSE06": {"on_each_member's_sign": {"agree": 2, "disagree": 0, "too_close_to_tell": 1}, "on_each_pair's_order": {"agree": 3, "disagree": 0}, "mean_difference": -0.00333, "mean_absolute_difference_as_percent_of_the_mean_size": 3.6, "mean_absolute_difference_in_changes_between_members_as_percent_of_their_mean_size": 5.0}, "r²SCAN+rVV10 against HSE06": {"on_each_member's_sign": {"agree": 2, "disagree": 0, "too_close_to_tell": 1}, "on_each_pair's_order": {"agree": 3, "disagree": 0}, "mean_difference": -0.01, "mean_absolute_difference_as_percent_of_the_mean_size": 3.6, "mean_absolute_difference_in_changes_between_members_as_percent_of_their_mean_size": 5.0}, "RPBE against HSE06": {"on_each_member's_sign": {"agree": 2, "disagree": 0, "too_close_to_tell": 1}, "on_each_pair's_order": {"agree": 3, "disagree": 0}, "mean_difference": 0.0167, "mean_absolute_difference_as_percent_of_the_mean_size": 10.7, "mean_absolute_difference_in_changes_between_members_as_percent_of_their_mean_size": 15.0}}}, {"quantity": "the reverse barrier, in eV", "methods_and_checks": ["Plane-wave PAW DFT, with waves that fade out about a cutoff of 510 eV and end at 561, the one k-point (¼, ¼, ¼) and 0.01 eV of Gaussian smearing. A learned potential proposed each route, and r²SCAN and HSE06 each relaxed its ends and its elastic band, unless a member's note says otherwise. The other hybrids are single points on HSE06's path, and the other functionals on r²SCAN's. Each member has its own lowest route, so the partner atoms can differ, as well as what the series changes. A route has a start and an end. Each is this route's own local minimum, with the reactants or the products side by side, and their lowest form can lie well under it. A site alone was relaxed once from the clean stack's structure, with no search for lower forms. Against 10 measured activation energies of H₂'s reaction with dangling bonds and of the H's loss, with zero-point terms, HSE06 was 0.35 eV off on average (16% of their size). That missed our marks, but beat predicting no change between like cases. The others' mean misses were: HISS 0.36 eV (17%), r²SCAN 0.39 eV (18%). At the Si and Ge of a channel, its barriers counted from H₂ in the gas were on average 0.33 eV too low (21%), and its energies to free an H atom 0.48 eV too high (18%). Some of the measured barriers count from H₂ dissolved in the oxide, which could move that first error by 0.1 eV (6%) either way. Those are all in Si, SiGe, SiC or SiO₂, and no other material's, passivant's or step's energy was checked."], "members": [{"member": "a dangling bond on Ga, backed by three N, at H165, 0.9 Å into the GaN from interface 1, the Ga face, (0001), of GaN under Al₂SiO₅", "note": "In HSE06 and r²SCAN the end reacted as it relaxed, so it was relaxed again with H276–H277 held apart, at about a learned potential's distance. It is no minimum, and energies that count from it depend on that distance.", "HSE06": 0.17, "HISS": 0.16, "LC-ωPBE": 0.17, "r²SCAN": 0.19, "r²SCAN+rVV10": 0.18, "RPBE": 0.18}, {"member": "a dangling bond on N, backed by three Ga, at H166, 1.0 Å into the GaN from interface 2, the N face, (000-1), of GaN under Al₂SiO₅", "HSE06": 0.67, "HISS": 0.75, "LC-ωPBE": 0.85, "r²SCAN": 0.57, "r²SCAN+rVV10": 0.58, "RPBE": 0.53}, {"member": "a dangling bond on N, backed by three Ga, at H168, 1.1 Å into the GaN from interface 2, the N face, (000-1), of GaN under Al₂SiO₅", "note": "In HSE06 and r²SCAN the start reacted as it relaxed, so it was relaxed again with N15–H276 held apart, at about a learned potential's distance. It is no minimum, and energies that count from it depend on that distance. In HSE06 the H that is given off ends bonded to O213 and Al253, and not as a free atom. In HSE06 and r²SCAN the program warned that the band's barrier is doubtful. In HSE06 and r²SCAN no point of the path is higher than its start, which stands for the top. In r²SCAN the H that is given off ends bonded to Al253, and not as a free atom. The two paths differ in whether Al174–O211, O250–Al253, O213–H277 and Al231–O256 change, so some of the functionals' spread may come from that.", "HSE06": 0.97, "HISS": 0.96, "LC-ωPBE": 1.01, "r²SCAN": 0.73, "r²SCAN+rVV10": 0.73, "RPBE": 0.69}], "agreement": {"margin": 0.05, "all methods": {"on_each_member's_sign": {"agree": 3, "disagree": 0}, "on_each_pair's_order": {"agree": 3, "disagree": 0}}, "HISS against HSE06": {"on_each_member's_sign": {"agree": 3, "disagree": 0}, "on_each_pair's_order": {"agree": 3, "disagree": 0}, "mean_difference": 0.02, "mean_absolute_difference_as_percent_of_the_mean_size": 5.5, "mean_absolute_difference_in_changes_between_members_as_percent_of_their_mean_size": 11.2}, "LC-ωPBE against HSE06": {"on_each_member's_sign": {"agree": 3, "disagree": 0}, "on_each_pair's_order": {"agree": 3, "disagree": 0}, "mean_difference": 0.0733, "mean_absolute_difference_as_percent_of_the_mean_size": 12.2, "mean_absolute_difference_in_changes_between_members_as_percent_of_their_mean_size": 22.5}, "r²SCAN against HSE06": {"on_each_member's_sign": {"agree": 3, "disagree": 0}, "on_each_pair's_order": {"agree": 3, "disagree": 0}, "mean_difference": -0.107, "mean_absolute_difference_as_percent_of_the_mean_size": 19.9, "mean_absolute_difference_in_changes_between_members_as_percent_of_their_mean_size": 32.5}, "r²SCAN+rVV10 against HSE06": {"on_each_member's_sign": {"agree": 3, "disagree": 0}, "on_each_pair's_order": {"agree": 3, "disagree": 0}, "mean_difference": -0.107, "mean_absolute_difference_as_percent_of_the_mean_size": 18.8, "mean_absolute_difference_in_changes_between_members_as_percent_of_their_mean_size": 31.2}, "RPBE against HSE06": {"on_each_member's_sign": {"agree": 3, "disagree": 0}, "on_each_pair's_order": {"agree": 3, "disagree": 0}, "mean_difference": -0.137, "mean_absolute_difference_as_percent_of_the_mean_size": 23.8, "mean_absolute_difference_in_changes_between_members_as_percent_of_their_mean_size": 36.3}}}, {"quantity": "the reaction energy, in eV", "methods_and_checks": ["Plane-wave PAW DFT, with waves that fade out about a cutoff of 510 eV and end at 561, the one k-point (¼, ¼, ¼) and 0.01 eV of Gaussian smearing. A learned potential proposed each route, and r²SCAN and HSE06 each relaxed its ends and its elastic band, unless a member's note says otherwise. The other hybrids are single points on HSE06's path, and the other functionals on r²SCAN's. Each member has its own lowest route, so the partner atoms can differ, as well as what the series changes. A route has a start and an end. Each is this route's own local minimum, with the reactants or the products side by side, and their lowest form can lie well under it. A site alone was relaxed once from the clean stack's structure, with no search for lower forms. Against 10 measured activation energies of H₂'s reaction with dangling bonds and of the H's loss, with zero-point terms, HSE06 was 0.35 eV off on average (16% of their size). That missed our marks, but beat predicting no change between like cases. The others' mean misses were: HISS 0.36 eV (17%), r²SCAN 0.39 eV (18%). At the Si and Ge of a channel, its barriers counted from H₂ in the gas were on average 0.33 eV too low (21%), and its energies to free an H atom 0.48 eV too high (18%). Some of the measured barriers count from H₂ dissolved in the oxide, which could move that first error by 0.1 eV (6%) either way. Those are all in Si, SiGe, SiC or SiO₂, and no other material's, passivant's or step's energy was checked."], "members": [{"member": "a dangling bond on Ga, backed by three N, at H165, 0.9 Å into the GaN from interface 1, the Ga face, (0001), of GaN under Al₂SiO₅", "note": "In HSE06 and r²SCAN the end reacted as it relaxed, so it was relaxed again with H276–H277 held apart, at about a learned potential's distance. It is no minimum, and energies that count from it depend on that distance.", "HSE06": 0.43, "HISS": 0.45, "LC-ωPBE": 0.34, "r²SCAN": 0.43, "r²SCAN+rVV10": 0.42, "RPBE": 0.49}, {"member": "a dangling bond on N, backed by three Ga, at H166, 1.0 Å into the GaN from interface 2, the N face, (000-1), of GaN under Al₂SiO₅", "HSE06": -0.43, "HISS": -0.41, "LC-ωPBE": -0.52, "r²SCAN": -0.35, "r²SCAN+rVV10": -0.37, "RPBE": -0.3}, {"member": "a dangling bond on N, backed by three Ga, at H168, 1.1 Å into the GaN from interface 2, the N face, (000-1), of GaN under Al₂SiO₅", "note": "In HSE06 and r²SCAN the start reacted as it relaxed, so it was relaxed again with N15–H276 held apart, at about a learned potential's distance. It is no minimum, and energies that count from it depend on that distance. In HSE06 the H that is given off ends bonded to O213 and Al253, and not as a free atom. In HSE06 and r²SCAN the program warned that the band's barrier is doubtful. In HSE06 and r²SCAN no point of the path is higher than its start, which stands for the top. In r²SCAN the H that is given off ends bonded to Al253, and not as a free atom. The two paths differ in whether Al174–O211, O250–Al253, O213–H277 and Al231–O256 change, so some of the functionals' spread may come from that.", "HSE06": -0.97, "HISS": -0.96, "LC-ωPBE": -1.01, "r²SCAN": -0.73, "r²SCAN+rVV10": -0.73, "RPBE": -0.69}], "agreement": {"margin": 0.05, "all methods": {"on_each_member's_sign": {"agree": 3, "disagree": 0}, "on_each_pair's_order": {"agree": 3, "disagree": 0}}, "HISS against HSE06": {"on_each_member's_sign": {"agree": 3, "disagree": 0}, "on_each_pair's_order": {"agree": 3, "disagree": 0}, "mean_difference": 0.0167, "mean_absolute_difference_as_percent_of_the_mean_size": 2.7, "mean_absolute_difference_in_changes_between_members_as_percent_of_their_mean_size": 0.7}, "LC-ωPBE against HSE06": {"on_each_member's_sign": {"agree": 3, "disagree": 0}, "on_each_pair's_order": {"agree": 3, "disagree": 0}, "mean_difference": -0.0733, "mean_absolute_difference_as_percent_of_the_mean_size": 12.0, "mean_absolute_difference_in_changes_between_members_as_percent_of_their_mean_size": 3.6}, "r²SCAN against HSE06": {"on_each_member's_sign": {"agree": 3, "disagree": 0}, "on_each_pair's_order": {"agree": 3, "disagree": 0}, "mean_difference": 0.107, "mean_absolute_difference_as_percent_of_the_mean_size": 17.5, "mean_absolute_difference_in_changes_between_members_as_percent_of_their_mean_size": 17.1}, "r²SCAN+rVV10 against HSE06": {"on_each_member's_sign": {"agree": 3, "disagree": 0}, "on_each_pair's_order": {"agree": 3, "disagree": 0}, "mean_difference": 0.0967, "mean_absolute_difference_as_percent_of_the_mean_size": 16.9, "mean_absolute_difference_in_changes_between_members_as_percent_of_their_mean_size": 17.9}, "RPBE against HSE06": {"on_each_member's_sign": {"agree": 3, "disagree": 0}, "on_each_pair's_order": {"agree": 3, "disagree": 0}, "mean_difference": 0.157, "mean_absolute_difference_as_percent_of_the_mean_size": 25.7, "mean_absolute_difference_in_changes_between_members_as_percent_of_their_mean_size": 15.7}}}, {"quantity": "the top's height over the separated reactants, with the site neutral, any molecule in the gas and any carrier at the band edge of GaN, in eV", "methods_and_checks": ["Plane-wave PAW DFT, with waves that fade out about a cutoff of 510 eV and end at 561, the one k-point (¼, ¼, ¼) and 0.01 eV of Gaussian smearing. A learned potential proposed each route, and r²SCAN and HSE06 each relaxed its ends and its elastic band, unless a member's note says otherwise. The other hybrids are single points on HSE06's path, and the other functionals on r²SCAN's. Each member has its own lowest route, so the partner atoms can differ, as well as what the series changes. A route has a start and an end. Each is this route's own local minimum, with the reactants or the products side by side, and their lowest form can lie well under it. A site alone was relaxed once from the clean stack's structure, with no search for lower forms. Against 10 measured activation energies of H₂'s reaction with dangling bonds and of the H's loss, with zero-point terms, HSE06 was 0.35 eV off on average (16% of their size). That missed our marks, but beat predicting no change between like cases. The others' mean misses were: HISS 0.36 eV (17%), r²SCAN 0.39 eV (18%). At the Si and Ge of a channel, its barriers counted from H₂ in the gas were on average 0.33 eV too low (21%), and its energies to free an H atom 0.48 eV too high (18%). Some of the measured barriers count from H₂ dissolved in the oxide, which could move that first error by 0.1 eV (6%) either way. Those are all in Si, SiGe, SiC or SiO₂, and no other material's, passivant's or step's energy was checked."], "members": [{"member": "a dangling bond on Ga, backed by three N, at H165, 0.9 Å into the GaN from interface 1, the Ga face, (0001), of GaN under Al₂SiO₅", "note": "In HSE06 and r²SCAN the end reacted as it relaxed, so it was relaxed again with H276–H277 held apart, at about a learned potential's distance. It is no minimum, and energies that count from it depend on that distance.", "HSE06": 1.7, "HISS": 1.65, "LC-ωPBE": 1.61, "r²SCAN": 1.64, "r²SCAN+rVV10": 1.53, "RPBE": 2.13}, {"member": "a dangling bond on N, backed by three Ga, at H166, 1.0 Å into the GaN from interface 2, the N face, (000-1), of GaN under Al₂SiO₅", "HSE06": 0.43, "HISS": 0.48, "LC-ωPBE": 0.52, "r²SCAN": 0.35, "r²SCAN+rVV10": 0.23, "RPBE": 0.72}, {"member": "a dangling bond on N, backed by three Ga, at H168, 1.1 Å into the GaN from interface 2, the N face, (000-1), of GaN under Al₂SiO₅", "note": "In HSE06 and r²SCAN the start reacted as it relaxed, so it was relaxed again with N15–H276 held apart, at about a learned potential's distance. It is no minimum, and energies that count from it depend on that distance. In HSE06 the H that is given off ends bonded to O213 and Al253, and not as a free atom. In HSE06 and r²SCAN the program warned that the band's barrier is doubtful. In HSE06 and r²SCAN no point of the path is higher than its start, which stands for the top. In r²SCAN the H that is given off ends bonded to Al253, and not as a free atom. The two paths differ in whether Al174–O211, O250–Al253, O213–H277 and Al231–O256 change, so some of the functionals' spread may come from that.", "HSE06": 0.75, "HISS": 0.68, "LC-ωPBE": 0.75, "r²SCAN": 0.68, "r²SCAN+rVV10": 0.56, "RPBE": 1.17}], "agreement": {"margin": 0.05, "all methods": {"on_each_member's_sign": {"agree": 3, "disagree": 0}, "on_each_pair's_order": {"agree": 3, "disagree": 0}}, "HISS against HSE06": {"on_each_member's_sign": {"agree": 3, "disagree": 0}, "on_each_pair's_order": {"agree": 3, "disagree": 0}, "mean_difference": -0.0233, "mean_absolute_difference_as_percent_of_the_mean_size": 5.9, "mean_absolute_difference_in_changes_between_members_as_percent_of_their_mean_size": 9.4}, "LC-ωPBE against HSE06": {"on_each_member's_sign": {"agree": 3, "disagree": 0}, "on_each_pair's_order": {"agree": 3, "disagree": 0}, "mean_difference": 0.0, "mean_absolute_difference_as_percent_of_the_mean_size": 6.2, "mean_absolute_difference_in_changes_between_members_as_percent_of_their_mean_size": 14.2}, "r²SCAN against HSE06": {"on_each_member's_sign": {"agree": 3, "disagree": 0}, "on_each_pair's_order": {"agree": 3, "disagree": 0}, "mean_difference": -0.07, "mean_absolute_difference_as_percent_of_the_mean_size": 7.3, "mean_absolute_difference_in_changes_between_members_as_percent_of_their_mean_size": 1.6}, "r²SCAN+rVV10 against HSE06": {"on_each_member's_sign": {"agree": 3, "disagree": 0}, "on_each_pair's_order": {"agree": 3, "disagree": 0}, "mean_difference": -0.187, "mean_absolute_difference_as_percent_of_the_mean_size": 19.4, "mean_absolute_difference_in_changes_between_members_as_percent_of_their_mean_size": 2.4}, "RPBE against HSE06": {"on_each_member's_sign": {"agree": 3, "disagree": 0}, "on_each_pair's_order": {"agree": 3, "disagree": 0}, "mean_difference": 0.38, "mean_absolute_difference_as_percent_of_the_mean_size": 39.6, "mean_absolute_difference_in_changes_between_members_as_percent_of_their_mean_size": 11.0}}}, {"quantity": "the reaction energy between the separated reactants and products, in eV", "methods_and_checks": ["Plane-wave PAW DFT, with waves that fade out about a cutoff of 510 eV and end at 561, the one k-point (¼, ¼, ¼) and 0.01 eV of Gaussian smearing. A learned potential proposed each route, and r²SCAN and HSE06 each relaxed its ends and its elastic band, unless a member's note says otherwise. The other hybrids are single points on HSE06's path, and the other functionals on r²SCAN's. Each member has its own lowest route, so the partner atoms can differ, as well as what the series changes. A route has a start and an end. Each is this route's own local minimum, with the reactants or the products side by side, and their lowest form can lie well under it. A site alone was relaxed once from the clean stack's structure, with no search for lower forms. Against 10 measured activation energies of H₂'s reaction with dangling bonds and of the H's loss, with zero-point terms, HSE06 was 0.35 eV off on average (16% of their size). That missed our marks, but beat predicting no change between like cases. The others' mean misses were: HISS 0.36 eV (17%), r²SCAN 0.39 eV (18%). At the Si and Ge of a channel, its barriers counted from H₂ in the gas were on average 0.33 eV too low (21%), and its energies to free an H atom 0.48 eV too high (18%). Some of the measured barriers count from H₂ dissolved in the oxide, which could move that first error by 0.1 eV (6%) either way. Those are all in Si, SiGe, SiC or SiO₂, and no other material's, passivant's or step's energy was checked."], "members": [{"member": "a dangling bond on Ga, backed by three N, at H165, 0.9 Å into the GaN from interface 1, the Ga face, (0001), of GaN under Al₂SiO₅", "note": "In HSE06 and r²SCAN the end reacted as it relaxed, so it was relaxed again with H276–H277 held apart, at about a learned potential's distance. It is no minimum, and energies that count from it depend on that distance.", "HSE06": 1.42, "HISS": 1.27, "LC-ωPBE": 1.22, "r²SCAN": 1.51, "r²SCAN+rVV10": 1.47, "RPBE": 1.75}, {"member": "a dangling bond on N, backed by three Ga, at H166, 1.0 Å into the GaN from interface 2, the N face, (000-1), of GaN under Al₂SiO₅", "HSE06": -0.33, "HISS": -0.35, "LC-ωPBE": -0.42, "r²SCAN": -0.14, "r²SCAN+rVV10": -0.18, "RPBE": -0.05}, {"member": "a dangling bond on N, backed by three Ga, at H168, 1.1 Å into the GaN from interface 2, the N face, (000-1), of GaN under Al₂SiO₅", "note": "In HSE06 and r²SCAN the start reacted as it relaxed, so it was relaxed again with N15–H276 held apart, at about a learned potential's distance. It is no minimum, and energies that count from it depend on that distance. In HSE06 the H that is given off ends bonded to O213 and Al253, and not as a free atom. In HSE06 and r²SCAN the program warned that the band's barrier is doubtful. In HSE06 and r²SCAN no point of the path is higher than its start, which stands for the top. In r²SCAN the H that is given off ends bonded to Al253, and not as a free atom. The two paths differ in whether Al174–O211, O250–Al253, O213–H277 and Al231–O256 change, so some of the functionals' spread may come from that.", "HSE06": -0.32, "HISS": -0.35, "LC-ωPBE": -0.42, "r²SCAN": -0.12, "r²SCAN+rVV10": -0.17, "RPBE": 0.0}], "agreement": {"margin": 0.05, "all methods": {"on_each_member's_sign": {"agree": 1, "disagree": 0, "too_close_to_tell": 2}, "on_each_pair's_order": {"agree": 2, "disagree": 0, "too_close_to_tell": 1}}, "HISS against HSE06": {"on_each_member's_sign": {"agree": 3, "disagree": 0}, "on_each_pair's_order": {"agree": 2, "disagree": 0, "too_close_to_tell": 1}, "mean_difference": -0.0667, "mean_absolute_difference_as_percent_of_the_mean_size": 9.7, "mean_absolute_difference_in_changes_between_members_as_percent_of_their_mean_size": 7.4}, "LC-ωPBE against HSE06": {"on_each_member's_sign": {"agree": 3, "disagree": 0}, "on_each_pair's_order": {"agree": 2, "disagree": 0, "too_close_to_tell": 1}, "mean_difference": -0.13, "mean_absolute_difference_as_percent_of_the_mean_size": 18.8, "mean_absolute_difference_in_changes_between_members_as_percent_of_their_mean_size": 6.3}, "r²SCAN against HSE06": {"on_each_member's_sign": {"agree": 3, "disagree": 0}, "on_each_pair's_order": {"agree": 2, "disagree": 0, "too_close_to_tell": 1}, "mean_difference": 0.16, "mean_absolute_difference_as_percent_of_the_mean_size": 23.2, "mean_absolute_difference_in_changes_between_members_as_percent_of_their_mean_size": 6.3}, "r²SCAN+rVV10 against HSE06": {"on_each_member's_sign": {"agree": 3, "disagree": 0}, "on_each_pair's_order": {"agree": 2, "disagree": 0, "too_close_to_tell": 1}, "mean_difference": 0.117, "mean_absolute_difference_as_percent_of_the_mean_size": 16.9, "mean_absolute_difference_in_changes_between_members_as_percent_of_their_mean_size": 5.7}, "RPBE against HSE06": {"on_each_member's_sign": {"agree": 1, "disagree": 0, "too_close_to_tell": 2}, "on_each_pair's_order": {"agree": 2, "disagree": 0, "too_close_to_tell": 1}, "mean_difference": 0.31, "mean_absolute_difference_as_percent_of_the_mean_size": 44.9, "mean_absolute_difference_in_changes_between_members_as_percent_of_their_mean_size": 2.9}}}]}